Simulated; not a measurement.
{"formula": "AlF3", "space_group": "R-3c", "property": "effective masses", "method": {"name": "r²SCAN without spin–orbit coupling or phonons, as the bare bands' conductivity masses, averaged over each edge's carriers at 300 K", "program": "The DFT code and BoltzTraP2 26.3.1"}, "notes": ["A carrier's mass is the harmonic mean over directions.", "The distance to the next band is the least at one k-point, among the states within 0.1 eV of the edge.", "The remaining notes are on the crystal's structure and ground state.", "The gap of a halide in r²SCAN is typically 25 to 35% too narrow, by our tests."], "caution": "Some of these results are doubtful; see the notes after them.", "structure": {"cell": {"a": 4.883, "c": 12.482}, "sites": [["Al", "6b", 0, 0, 0], ["F", "18e", 0.4134, 0, 0.25]], "relaxed_in": "r²SCAN", "starting_structure": "a measured one from the Crystallography Open Database"}, "values": {"electron_mass_mₑ": 0.55, "electron_masses_by_direction_mₑ": {"in the ab plane": 0.56, "along c": 0.55}, "electron_density_of_states_mass_mₑ": 0.55, "effective_density_of_conduction_states_at_300_K_per_cm3": 1e+19, "conduction_bottom_at": "Γ", "distance_to_the_next_conduction_band_eV": "over 5", "hole_mass_mₑ": 5.5, "hole_masses_by_direction_mₑ": {"in the ab plane": 6.7, "along c": 4.1}, "hole_density_of_states_mass_mₑ": 11, "effective_density_of_valence_states_at_300_K_per_cm3": 8.7e+20, "valence_top_at": "Γ", "distance_to_the_next_valence_band_eV": 0.0}, "ground_state": {"method": "r²SCAN", "program": "dft", "energy_above_hull_meV_per_atom": 0, "magnetic_order": "none"}, "notes_on_the_results": {"notes": ["Electrons, whose edge lies at Γ: 0.56 mₑ in the ab plane and 0.55 along c, with a harmonic mean of 0.55. Their density-of-states mass, with all bands and valleys, is 0.55 mₑ. At the edge's own wavevector, the next band lies 5.16 eV higher. Among the states within 0.1 eV of the edge, that vertical distance falls to about 5.03 eV.", "Two bands meet at the valence top."], "on_the_method": {"known_error": "We have no test on bands as narrow as its holes', whose masses depend strongly on the functional, and whose real carriers often hop as small polarons, while in our tests the electrons' masses of 12 semiconductors were 8% off HSE06's."}}, "run_times": {"this_property": ["r²SCAN single point with band energies, 5 runs (8 atoms, 5×5×5 k-mesh): from 6 s (bands at 85 k-points) to 12 s (bands at 320 k-points) on 4 vCPUs, summing to 44 s.", "BoltzTraP2, band interpolation and Boltzmann transport (8 atoms, 7 bands, 449 irreducible k-points): 11 s on 4 vCPUs (AMD EPYC).", "Together these used 3.7 vCPU-minutes."]}}